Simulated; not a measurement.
{"formula": "Y8Mg2In", "space_group": "C2/m", "property": "plasma frequency and Fermi velocity", "method": {"name": "r²SCAN", "program": "The DFT code and BoltzTraP2 26.3.1", "known_error": "In our tests on 28 metals, its plasma frequencies missed the measured ones by 13% in the median and were mostly too high, most of all in the magnets Fe and FeSn, at 1.7 and 2.6 times the measured."}, "notes": ["BoltzTraP2 interpolated the bands from 1313 irreducible k-points. The sums over the Fermi surface are at 300 K, without spin–orbit coupling. The plasma frequency is Drude's, unscreened. All electrons are taken to have one mean free path λ, which isn't calculated. Correlations that make electrons heavier are left out.", "These are the figures of the magnetic order that is given, and can change much with that order."], "caution": "The crystal's structure or ground state is in some doubt; see the notes after the results.", "values": {"plasma_frequency_eV": 1.86, "rms_fermi_velocity_1e5_m_per_s": 2.16, "resistivity_times_mean_free_path_1e-16_ohm_m2": 32.7, "lowest_plasma_frequency_eV": 1.45, "highest_plasma_frequency_eV": 2.1, "resistivity_times_mean_free_path_along_best_axis_1e-16_ohm_m2": 25.6, "resistivity_times_mean_free_path_along_worst_axis_1e-16_ohm_m2": 50.6, "spin_polarisation_of_current_percent": 4}, "structure": {"cell": {"a": 16.474, "b": 5.358, "c": 8.612, "beta": 120.34}, "sites": [["Y", "4i", 0.0942, 0, 0.4523], ["Y", "4i", 0.1812, 0, 0.9466], ["Y", "4i", 0.3635, 0, 0.8164], ["Y", "4i", 0.4348, 0, 0.2802], ["Mg", "4i", 0.2733, 0, 0.3832], ["In", "2a", 0, 0, 0]], "relaxed_in": "r²SCAN", "starting_structure": "a calculated one from the Alexandria database"}, "ground_state": {"method": "r²SCAN", "program": "dft", "energy_above_hull_meV_per_atom": 36, "magnetic_order": "ferromagnetic", "kind_of_order_is_decided_in_this_method": false}, "notes_on_the_results": {"notes": ["The plasma frequency is 2.10 eV along b, 1.96 at 9° from c and 1.45 at 9° from the normal to the bc plane, with a root mean square of 1.86.", "The resistivity times λ is 25.6 × 10⁻¹⁶ Ω m² along b, 30.4 at 5° from c and 50.6 at 5° from the normal to the bc plane, with a harmonic mean of 32.7.", "The mean plasma frequency is 1.34 eV for the majority spin and 1.28 eV for the minority spin, which add in squares. In these sums the two spins have 0.48 and 0.36 states per eV and atom, with root-mean-square velocities of 2.07 and 2.28 × 10⁵ m/s. With one relaxation time, the current's spin polarisation is 4%, in favour of the majority spin.", "The remaining notes are on the crystal's structure and ground state.", "The magnetic order is undecided, since the lowest states are too close to rank with confidence. DFT often gives a metal weak moments that the real one lacks, so this one's may not be real."]}, "run_times": {"this_property": ["r²SCAN single point with band energies, 8 runs (11 atoms, 288 k-points, spin-polarised): from 52 s (bands at 72 k-points) to 84 s (bands at 320 k-points) on 16 vCPUs (AMD EPYC), summing to 8.9 min.", "BoltzTraP2, band interpolation and Boltzmann transport, 4 runs (11 atoms): from 4 s (16 bands, 72 irreducible k-points) to 12 s (17 bands, 1,313 irreducible k-points) on 4 vCPUs (AMD EPYC), summing to 28 s.", "Together these used 2.4 vCPU-hours."]}}